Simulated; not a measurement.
{"formula": "Mg3HgTe4", "space_group": "P-43m", "property": "point defect", "of": {"defect": "Mg vacancy"}, "method": {"name": "HSE06 supercell at one k-point, with the atoms held where r²SCAN+rVV10 left them after a search in PBEsol, and corrected for its size", "program": "VASP 6.6.1, with our DFT code for the band gap and the permittivities, and pydefect 0.10.1 for the correction", "known_error": "This sort of defect wasn't checked systematically, but donors' levels deeper than 0.1 eV were 0.3 eV from measured ones on average, and anion vacancies' 0.5 eV; it binds localised holes less deeply than our study in r²SCAN, by up to 2 eV in the widest gaps."}, "notes": ["Charges from +4 to −2 were calculated, in a supercell of 48 atoms whose images lie 11.2 Å apart. There, at one mean-value k-point, away from Γ, VASP relaxed 30 defect structures with PBEsol, and then, with r²SCAN+rVV10, the best at each charge that the defect held. A relaxation stops, often at its first step in the second functional, once it is predicted to gain under 4 meV more in the first or 8 meV in the second, and that gain is counted. One that runs out of steps may have up to 50 meV left. The size correction (after Kumagai and Oba) uses a static permittivity of 10.0.", "The remaining notes are on the crystal's structure and ground state.", "The gap in r²SCAN+rVV10 is typically 20 to 30% too narrow, by our tests.", "With spin–orbit coupling a gap in r²SCAN+rVV10 is usually too narrow, so it needn't be nearer the real one than the gap without."], "caution": "Some of these results are doubtful; see the notes after them.", "structure": {"cell": {"a": 6.459}, "sites": [["Mg", "3c", 0, 0.5, 0.5], ["Hg", "1a", 0, 0, 0], ["Te", "4e", 0.2538, 0.2538, 0.2538]], "relaxed_in": "r²SCAN+rVV10", "starting_structure": "a calculated one, made by putting other elements into a structure from the Materials Project or the Crystallography Open Database and relaxing it with the learned potential PET-OMat"}, "values": {"host_band_gap_eV": 1.99, "stable_charges": [2, 0, -2], "further_charges_may_be_stable": true, "transition_levels": [{"charges": "+2/0", "above_valence_band_eV": 0.53, "below_conduction_band_eV": 1.46}, {"charges": "0/-2", "above_valence_band_eV": 1.02, "below_conduction_band_eV": 0.96}]}, "ground_state": {"method": "r²SCAN+rVV10", "program": "our DFT code", "energy_above_hull_meV_per_atom": 10, "magnetic_order": "none"}, "notes_on_the_results": {"notes": ["VASP then ran HSE06 on six of the defect's structures and on the perfect cell, with the atoms held. Those are the states that were stable in r²SCAN or might become so, and the hybrid hasn't tested any other charge. The valence-band top is the perfect cell's highest level, moved by r²SCAN's step from its k-point to the true top, and the gap of 2.0 eV is HSE06's by our DFT code. These values leave out spin–orbit coupling, which narrows the ground state's gap by 0.24 eV.", "As the Fermi level rises through the gap, the defect's charge goes from +2 to 0, then −2. (+2/0) lies 0.53 eV above the valence-band top and 1.46 eV below the conduction-band bottom. It takes more than one electron at once, and there the charge +1 lies at most 0.53 eV higher (which is what a free hole adds to the charge of 0), so the size of any negative U isn't known. (0/−2) lies 1.02 eV above the valence-band top and 0.96 eV below the conduction-band bottom. It takes more than one electron at once (negative U), and there the charge −1 lies 0.21 eV higher.", "Counting from the valence-band top, the study from r²SCAN+rVV10's energies, in the same gap, has (+2/0) at 0.41 eV; (0/−1) unsettled at 0.72 eV; (−1/−2) at 1.08 eV. That study's energy at a charge of −1 isn't plain r²SCAN's, whose self-interaction tends to spread a carrier. The trapped hole's energy is taken from its orbital, as calculated in the same structure without that carrier.", "At a charge of −2, its 4 nearest Te (at first 2.78 Å away) move about 0.25 Å inwards. At a charge of 0, its 4 nearest Te (at first 2.78 Å away) move by 0.2 to 0.6 Å inwards, and two Te have formed a bond of 2.86 Å. At a charge of +2, its 4 nearest Te (at first 2.78 Å away) move about 0.55 Å inwards, and 4 atoms have between them formed 2 Te–Te bonds of 2.86 Å.", "With self-interaction taken out, the study in r²SCAN traps a hole 1.08 eV from the valence-band top, at a charge of −1. Methods can differ by half an eV or more on such a carrier, even on one structure.", "At a charge of +1 and 0 at least one starting structure didn't settle, or rearranged the whole cell, and is left out. At a charge of 0 or above, the vacancy's holes can bond the anions around it in many ways. So further starting structures brought those anions together, or moved one towards the empty site. The most promising new structures, if any, were also relaxed in r²SCAN+rVV10, and count where it finds them clearly lower. A still lower one isn't ruled out."]}, "run_times": {"this_property": ["Our DFT code, r²SCAN single point, 2 runs (8 atoms): 6 s (128 k-points) and 9 s (32 k-points) on 4 vCPUs (AMD EPYC).", "Our DFT code, r²SCAN single point with band energies, 3 runs (8 atoms): from 5 s (32 k-points, bands at 4 k-points) to 6 s (5×5×5 k-mesh, bands at 4 k-points) on 4 vCPUs, summing to 17 s.", "Our DFT code, HSE06 single point (8 atoms, 32 k-points): 12 s on 16 vCPUs (AMD EPYC).", "Our DFT code, r²SCAN DFPT Γ-point phonons, permittivity and Born charges with their ground state (8 atoms, 54 k-points, further k-points of its own for the field's response): 3.1 min on 4 vCPUs (Intel Xeon Platinum 8488C).", "pydefect, finite-size charge corrections, 38 runs: 2 to 4 s each on 4 vCPUs, summing to 94 s.", "Its runs, timed or not, include those on the perfect crystal, and the semilocal search for the defect's structures."]}}